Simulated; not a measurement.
{"formula": "In2Se2S", "space_group": "C2/m", "property": "point defect", "of": {"defect": "S vacancy"}, "method": {"name": "DD-RSH-CAM supercell at one k-point, with the atoms held where r²SCAN+rVV10 left them after a search in PBEsol, and corrected for its size", "program": "VASP 6.6.1, with our DFT code for the band gap and the permittivities, and pydefect 0.10.1 for the correction", "known_error": "Seven anion vacancies' levels were 0.2 eV from measured ones on average."}, "notes": ["Charges from +2 to 0 were calculated, in a supercell of 50 atoms whose images lie 10.4 Å apart. There, at one mean-value k-point, away from Γ, VASP relaxed eight defect structures with PBEsol, and then, with r²SCAN+rVV10, the best at each charge that the defect held. A relaxation stops, often at its first step in the second functional, once it is predicted to gain under 4 meV more in the first or 8 meV in the second, and that gain is counted. One that runs out of steps may have up to 50 meV left. The size correction (after Kumagai and Oba) uses a static permittivity of 8.2 to 15.2 by axis.", "VASP then ran DD-RSH-CAM on four of the defect's structures and on the perfect cell, with the atoms held. Those are the states that were stable in r²SCAN or might become so, and the hybrid hasn't tested any other charge. The valence-band top is the perfect cell's highest level, moved by r²SCAN's step from its k-point to the true top, and the gap of 2.4 eV is DD-RSH-CAM's by our DFT code. DD-RSH-CAM's share of exact exchange falls from 100% at short range to 14% at long range, which is the inverse of the crystal's electronic permittivity, and is half way between at 0.4 Å.", "Only the nearest neighbours are listed, so longer bonds may be left out.", "The remaining notes are on the crystal's structure and ground state.", "The gap in r²SCAN+rVV10 is typically 20 to 30% too narrow, by our tests."], "caution": "Some of these results are doubtful; see the notes after them.", "structure": {"cell": {"a": 20.118, "b": 3.967, "c": 6.797, "beta": 88.14}, "sites": [["In", "4i", 0.1189, 0, 0.4444], ["In", "4i", 0.3357, 0, -0.0011], ["Se", "4i", 0.1009, 0, 0.8141], ["Se", "4i", 0.4396, 0, 0.7226], ["S", "4i", 0.2209, 0, 0.2099]], "relaxed_in": "r²SCAN+rVV10", "starting_structure": "a calculated one from the Alexandria database"}, "values": {"host_band_gap_eV": 2.36, "stable_charges": [2, 0], "further_charges_may_be_stable": true, "transition_levels": [{"charges": "+2/0", "above_valence_band_eV": 1.31, "below_conduction_band_eV": 1.05}]}, "ground_state": {"method": "r²SCAN+rVV10", "program": "our DFT code", "energy_above_hull_meV_per_atom": 45, "magnetic_order": "none"}, "notes_on_the_results": {"notes": ["The perfect crystal gains by a distortion that a defect or a carrier set off in another calculation, so it is probably unstable at 0 K, and these numbers are for the undistorted form.", "As the Fermi level rises through the gap, the defect's charge goes from +2 to 0. (+2/0) lies 1.31 eV above the valence-band top and 1.05 eV below the conduction-band bottom. It takes more than one electron at once (negative U), and there the charge +1 lies 0.74 eV higher. No negative state was found to be stable in the gap.", "Counting from the valence-band top, the study from r²SCAN+rVV10's energies, in HSE06's gap of 2.0 eV, has (+2/0) at 0.96 eV. That puts (+2/0) 1.03 eV below HSE06's conduction-band bottom.", "At a charge of +2, its 4 nearest In (at first 2.56 to 2.71 Å away) move by 0.3 to 0.6 Å outwards. At a charge of 0, one In atom nearby moves 1.2 Å towards the site, and then has 3 Se at 2.66 to 2.73 Å and 1 In at 3.01 Å, while one other In atom moves 1.1 Å towards the site.", "At a charge of +2 at least one starting structure didn't settle, or rearranged the whole cell, and is left out. No run was made at a negative charge, since the search stops where PBEsol shows no level of the defect's own for more electrons, so such a state isn't ruled out.", "The remaining notes are on the crystal's structure and ground state.", "The crystal's relaxation moved far from the starting structure."]}, "run_times": {"this_property": ["Our DFT code, r²SCAN DFPT permittivity and Born charges with their ground state (10 atoms, 60 k-points, further k-points of its own for the field's response): 71 s on 16 vCPUs (AMD EPYC).", "Our DFT code, RPA@r²SCAN dielectric matrix at one q-point with its ground state (10 atoms, 4 k-points, 1,131 empty bands, 150 eV screening cutoff): 42 s on 16 vCPUs (Intel Xeon).", "Our DFT code, DD-RSH-CAM single point (10 atoms, 36 k-points): 56 s on 16 vCPUs (Intel Xeon).", "Our DFT code, DD-RSH-CAM's screened stand-in single point with band energies (10 atoms, 36 k-points, bands at 6 k-points): 2.2 min on 16 vCPUs (Intel Xeon).", "Our DFT code, r²SCAN single point, 2 runs (10 atoms): 8 s (36 k-points) and 16 s (144 k-points) on 4 vCPUs (AMD EPYC).", "Our DFT code, r²SCAN single point with band energies (10 atoms, 36 k-points, bands at 99 k-points): 9 s on 16 vCPUs (AMD EPYC).", "Our DFT code, r²SCAN single point with band energies, 2 runs (10 atoms, 36 k-points): 8 s (bands at 15 k-points) and 17 s (bands at 59 k-points) on 4 vCPUs (AMD EPYC).", "Our DFT code, HSE06 single point with band energies (10 atoms, 36 k-points, bands at 6 k-points): 94 s on 16 vCPUs (Intel Xeon).", "Our DFT code, r²SCAN single point with band energies (10 atoms, 100 k-points, bands at 4 k-points): 13 s on 4 vCPUs (Intel Xeon).", "Our DFT code, r²SCAN DFPT Γ-point phonons, permittivity and Born charges with their ground state (10 atoms, 60 k-points, 240-point k-mesh for the density and further k-points of its own for the field's response): 96 s on 16 vCPUs (Intel Xeon).", "pydefect, finite-size charge corrections, 16 runs: 2 to 5 s each on 4 vCPUs, summing to 52 s.", "Its runs, timed or not, include those on the perfect crystal, and the semilocal search for the defect's structures."]}}